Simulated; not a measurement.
{"formula": "Ca2CoNi2", "space_group": "Immm", "property": "magnetic ground state among collinear orders", "method": {"name": "r²SCAN", "program": "dft", "known_error": "On metals of V to Ni other than oxides and halides in our tests, it told rightly whether a magnet has a net moment or is an antiferromagnet in 82 of 96, made strong magnets' net moments 14% too large on average, and gave moments to 13 of 22 that have no magnetic order. Its competing phases and elements may have used any of our builds. Put on one zero, their energies agreed within 0.13 meV per atom in nine of ten, but about one magnetic run in fifty ended in another state."}, "notes": ["The moments are spins alone, and a site's is that within a sphere whose radius is about 0.4 of its atom's shortest bond.", "r²SCAN puts the magnetic metals Cr, Fe and Co too low in energy beside many of their compounds, so one that has been made can seem unstable, most of all where that element is among its competing phases.", "Plain r²SCAN's moments in the antiferromagnetic metals that we tested were about right where the measured ones are large, but 1 to 2 μB too high where those are about 2 μB or less. Plain r²SCAN also gives moments, small or large, to many metals that have no magnetic order."], "caution": "Some of these results are doubtful; see the notes after them.", "structure": {"cell": {"a": 4.072, "b": 5.056, "c": 8.899}, "sites": [["Ca", "4i", 0, 0, 0.3041], ["Co", "2b", 0, 0.5, 0.5], ["Ni", "4g", 0, 0.2495, 0]], "relaxed_in": "r²SCAN", "starting_structure": "a calculated one from the Alexandria database"}, "values": {"magnetic_order": "antiferromagnetic", "kind_of_order_is_decided_in_this_method": true, "net_moment_μB_per_formula_unit": 0.0, "site_moments_μB": {"Co": [1.85, -1.85], "Ni": [0.41, -0.41]}, "list_of_orders": [{"order": "the ground state's order (spins opposed in none of the Co–Co pairs at 4.08 Å, none at 5.03 Å and all at 5.51 Å)", "energy_meV_per_magnetic_atom": -11.7}, {"order": "parallel spins", "energy_meV_per_magnetic_atom": 0}, {"order": "spins opposed in none of the Co–Co pairs at 4.08 Å, all at 5.03 Å and half at 5.51 Å", "energy_meV_per_magnetic_atom": 13.1}, {"order": "spins opposed in all of the Co–Co pairs at 4.08 Å, all at 5.03 Å and half at 5.51 Å", "energy_meV_per_magnetic_atom": 75}]}, "ground_state": {"method": "r²SCAN", "program": "dft", "energy_above_hull_meV_per_atom": 71}, "notes_on_the_results": {"notes": ["By their coarse meshes of k-points, the list's energies can be several meV off.", "Spins are parallel out to 5.06 Å, and opposed in all of the Co–Co pairs at 5.51 Å and in none at 6.49 Å. The spins form alternating (001) layers, 4.4 Å apart.", "This is the lowest state found from seven collinear starts. The list's distances and energies, per Co, are from rougher runs with fewer k-points, on the structure relaxed from parallel spins. With the two compared states relaxed and with the full k-points, this state lies 12.8 meV per Co below parallel spins. The list leaves out further states, from +98 up."]}}